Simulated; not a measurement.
{"formula": "Rb4Mg3Cl10", "space_group": "I4/mmm", "property": "band gap", "method": {"name": "HSE06, without phonons or spin–orbit coupling, but for the values that name the coupling", "program": "dft"}, "notes": ["Coordinates of k are in the reciprocal axes of the conventional cell."], "structure": {"cell": {"a": 4.967, "c": 35.889}, "sites": [["Rb", "4e", 0, 0, 0.2989], ["Rb", "4e", 0, 0, 0.4317], ["Mg", "2a", 0, 0, 0], ["Mg", "4e", 0, 0, 0.1399], ["Cl", "4c", 0, 0.5, 0], ["Cl", "4e", 0, 0, 0.0694], ["Cl", "4e", 0, 0, 0.2086], ["Cl", "8g", 0, 0.5, 0.1374]], "relaxed_in": "r²SCAN+rVV10", "starting_structure": "a calculated one from the Alexandria database"}, "values": {"band_gap_eV": 6.0, "gap_type": "indirect", "valence_top_at": "zone-boundary point k = (0.5, 0.5, 0)", "conduction_bottom_at": "Γ", "least_direct_gap_eV": 6.38, "least_direct_gap_at": "Γ", "band_gap_with_spin_orbit_eV": 6.0}, "ground_state": {"method": "r²SCAN+rVV10", "program": "dft", "energy_above_hull_meV_per_atom": 0, "band_gap_eV": 5.39, "magnetic_order": "none"}, "notes_on_the_results": {"notes": ["Spin–orbit coupling doesn't change the gap in r²SCAN on this structure, and so is taken not to change HSE06's."], "on_the_method": {"known_error": "In our tests on ten ionic halides to which it gave 4 to 6 eV, HSE06 was 1.1 to 2.6 eV narrower than the measured band gap."}}, "run_times": {"this_property": ["HSE06 single point with band energies (17 atoms, 25 k-points, bands at 4 k-points): 15 s on 16 vCPUs (AMD EPYC).", "r²SCAN single point, 2 runs (17 atoms): 6 s (25 k-points) and 12 s (128 k-points) on 4 vCPUs (AMD EPYC).", "r²SCAN single point with band energies (17 atoms, 25 k-points, bands at 31 k-points): 8 s on 16 vCPUs (Intel Xeon).", "r²SCAN single point with band energies (17 atoms, 25 k-points, bands at 11 k-points): 8 s on 4 vCPUs (AMD EPYC).", "r²SCAN+SOC single point with band energies (17 atoms, 25 k-points, with a search for the band edges over many further k-points): 15 s on 16 vCPUs (Intel Xeon).", "Together these used 12 vCPU-minutes.", "Of these, the runs added for a study of the band edges with spin–orbit coupling (methods run: r²SCAN, r²SCAN+SOC) used 7.9 vCPU-minutes.", "A calculation may also rest on runs that weren't added for it."]}}